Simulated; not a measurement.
{"step": "Ta(NH2)I* → TaI* + NH2*", "face": "ε-TaN(10-11)", "about": "Part of a network of reactions for the thermal atomic layer deposition of TaN on itself. The slab was cut from the crystal at rev-vdW-DF2's lattice (a = 5.210, c = 2.913 Å), and is 9.2 Å thick, with its lowest 58% of atoms held and N outermost. In rev-vdW-DF2 it had the lowest surface energy of 12 endings with the film's own formula, of 4 low-index faces that aren't polar, each in its smallest cell. In rev-vdW-DF2's tests of this slab with Cl, CO and an adatom, a finer k-mesh than the energies' moved an energy of adsorption by up to 0.02 eV (0.7%), a wider cell (where the site was the same) by 0.006 eV (0.3%), and more held layers by 0.03 eV (1.1%), where the percentages are of those energies' mean size. Vibrations are taken on a rigid slab, so by the reduced mass the stretch of a bond to one of its N, other than H's, can be a quarter or more too low. The film is taken to be this form of the crystal, though it may grow in another, or be amorphous.", "method": "Plane-wave PAW DFT in our DFT code. rev-vdW-DF2 made the structures and vibrations, from starts that learned potentials proposed, and r²SCAN+rVV10, optB88-vdW and RPBE are single points on those structures. optB88-vdW is close kin to rev-vdW-DF2, so their agreement shows little, and RPBE has no dispersion, so it binds large fragments too weakly. A star marks what is adsorbed. Each fragment is alone in its cell on a clean face, where a film that grows is crowded and rough. Energies are electronic, with no zero-point energy unless they say so. The slab is Ta48N48, with its lowest 56 atoms held, in a cell of 1.12 nm² by 25 Å, with a dipole correction. Its k-mesh is 2×2 shifted for structures and 3×3 shifted for energies, which are extrapolated from a Gaussian smearing of 0.2 eV. Each energy had a search for lower electronic states. rev-vdW-DF2's also tested for a magnet, and the other methods have spin only where it found one. Wavenumbers are with the slab held still, so by the reduced mass the stretch of a bond to one of its atoms is too low, by up to about half where that atom is much the lighter. Reactants and products are each at their lowest found, and apart, from runs that aren't among those timed here. Atoms count as bonded within 1.22 times the sum of their covalent radii plus 0.1 Å, and hollows of different stacking aren't told apart.", "search": "The learned potential PET-MAD began 18 scans and 40 guesses with the bonds half made, and refined the lowest, which it also tried at 24 other places. Another learned potential climbed from 32 copies of the lowest tops. DFT tried 2 of the lowest paths, and a lower one may exist. Moves between sites and conformers are taken to be faster than the step. One calculator jumped between all these structures, which is the likely cause of any warning on its trajectory's energy.", "known_errors": ["Against 15 barriers of small molecules on Ru, Rh, Ir and NiAl, derived from measurements (three are those of functionals that match molecular beams, one of them RPBE), the mean absolute error was 0.41 eV (46% of the mean size) in rev-vdW-DF2, 0.50 (55%) in r²SCAN+rVV10, 0.35 (39%) in optB88-vdW and 0.16 (18%) in RPBE. On average rev-vdW-DF2 put the 7 from the gas 0.56 eV (77%) too low, the 5 splittings on the surface 0.29 eV (31%) too low and the 3 recombinations 0.28 eV (22%) too high. In rev-vdW-DF2, 29 differences between them of over 0.2 eV (0.87 on average) were 58% off, and 86% had the right sign. So rev-vdW-DF2 missed our pass mark (0.2 eV and 25%, with differences under 50% off and 85% right in sign). RPBE met it. Trends between faces are barely tested. No measured case had a halogen, a precursor or a large ligand, or was on Mo or a silicide.", "In all 26 whole reactions that were checked against tabulated enthalpies (of metal halides, carbonyls and RuO₄), all four methods put the way from the gaseous precursor to the film too far uphill, by a mean 1.6 to 1.9 eV a molecule (47% to 57% of the mean size). Their spread doesn't show this error, and how it's shared among the steps is unknown.", "A random 162 steps were searched again on PET-MAD alone, about three times as hard and from another seed. In rev-vdW-DF2 its top was over 0.1 eV lower (about 14% of a typical barrier) in 24, and that much higher in 11. Only 10 of the lower ones were converged saddles that lead to the products, and those were at most 0.5 eV lower.", "As a test of the program alone, VASP made r²SCAN+rVV10 single points on the same structures for 1099 steps of smaller fragments without spin. Its barriers differed from our DFT code's by a mean 0.004 eV (0.6% of their mean size), and by at most 0.03."], "outcome": "The top is a saddle that was converged on DFT's forces, with a negative curvature along its mode. DFT relaxations from its two sides gave the structures before and after it. Those could stop at 0.05 eV/Å, so either may be a shelf and no true minimum.", "top_above_the_reactants_eV": {"rev-vdW-DF2": 0.7, "r²SCAN+rVV10": 0.71, "optB88-vdW": 0.68, "RPBE": 0.68, "range": "0.03 eV, 4% of their mean size (0.03 eV without RPBE)"}, "reaction_energy_eV": {"rev-vdW-DF2": -0.05, "r²SCAN+rVV10": -0.05, "optB88-vdW": -0.09, "RPBE": -0.05, "range": "0.04 eV, of values near zero (0.04 eV without RPBE)", "signs": "agree"}, "rates": {"about": "By transition-state theory, at kT/h over the highest in free energy of the top and the two sides, with no tunnelling, diffusion or count of equivalent paths. Where two fragments meet, a constant is per site, and is to be multiplied by both coverages. The adsorbate's atoms vibrate harmonically on a rigid slab, with imaginary modes and those under 50 cm⁻¹ raised to that, which understates the entropy of what is loosely bound.", "°C": [200, 300, 400], "forward": {"rev-vdW-DF2_zero_point_change_to_the_top_eV": -0.03, "rev-vdW-DF2_prefactor_over_the_top_at_300_°C_per_s": "5.8e+12", "log10_rate_constant_per_s": {"rev-vdW-DF2": [5.5, 6.8, 7.8], "r²SCAN+rVV10": [5.5, 6.8, 7.7], "optB88-vdW": [5.8, 7.1, 7.9], "RPBE": [5.8, 7.1, 7.9], "range": [0.3, 0.3, 0.2], "range_without_RPBE": [0.3, 0.3, 0.2]}}, "backward": {"rev-vdW-DF2_zero_point_change_to_the_top_eV": -0.03, "rev-vdW-DF2_prefactor_over_the_top_at_300_°C_per_s": "6.9e+12", "log10_rate_constant_per_s": {"rev-vdW-DF2": [5.1, 6.5, 7.5], "r²SCAN+rVV10": [5.1, 6.5, 7.4], "optB88-vdW": [5.0, 6.4, 7.4], "RPBE": [5.4, 6.7, 7.6], "range": [0.4, 0.3, 0.2], "range_without_RPBE": [0.1, 0.1, 0.1]}}}, "in_rev-vdW-DF2": {"apart": {"Ta(NH2)I*": "Ta to 2 N and 4 Ta; N to 1 Ta", "TaI*": "Ta to 2 N and 4 Ta", "NH2*": "N to 2 Ta"}, "along_the_path": {"before": {"eV_against_the_top_on_the_structures_mesh": -0.58, "parting_Ta1–N3_Å": 2.14, "bonded": "Ta to 2 N and 4 Ta; N to 1 Ta"}, "top": {"eV_against_the_top_on_the_structures_mesh": 0.0, "parting_Ta1–N3_Å": 3.13, "bonded": "Ta to 2 N and 4 Ta; N to 1 Ta"}, "after": {"eV_against_the_top_on_the_structures_mesh": -0.86, "parting_Ta1–N3_Å": 4.28, "bonded": "Ta to 2 N and 4 Ta; N to 2 Ta"}}, "at_the_top": {"bonds_to_the_slab_Å": {"Ta1–N(s)": [2.0, 2.04], "Ta1–Ta(s)": [2.84, 2.87, 3.1, 3.3], "N3–Ta(s)": [2.09]}, "own_bonds_Å": {"Ta1–I2": 2.69, "N3–H4": 1.02, "N3–H5": 1.02}, "bader_charge_e": 0.21, "bader_charges_e": {"Ta1": 1.25, "I2": -0.53, "N3": -1.26, "H4": 0.38, "H5": 0.37}, "work_function_eV": {"clean": 4.28, "with_it": 4.49}, "d_band_centre_of_the_bonded_atoms_when_clean_eV": 0.95, "largest_move_of_a_slab_atom_Å": 0.22, "wavenumbers_cm-1": "114i 15 27 99 118 152 170 226 502 566 615 641 1483 3349 3449", "structure_Å": "Ta1 0.00 0.00 0.98; I2 0.23 0.04 3.66; N3 1.07 2.94 1.13; H4 0.53 3.32 1.91; H5 1.97 2.59 1.47; Ta(s) -1.71 0.20 -1.28; Ta(s) 0.22 2.79 -0.77; Ta(s) 0.27 -2.48 -0.86; N(s) 0.39 0.73 -0.88; Ta(s) 2.46 0.04 -0.51; N(s) -1.22 -1.36 0.18"}}, "run_times": ["a search for a fragment's poses with the learned potential PET-MAD (101 atoms): 611 s on 16 vCPUs (AMD EPYC).", "a search for a step's saddles with the learned potential PET-MAD (101 atoms): 1,587 s on 16 vCPUs (Intel Xeon).", "rev-vdW-DF2 search for a saddle and its ends in our DFT code, with the learned potential PET-MAD choosing the steps (101 atoms): 947 s on 16 vCPUs (AMD EPYC).", "rev-vdW-DF2 relaxation of a slab in our DFT code (96 atoms): 72 s on 16 vCPUs (AMD EPYC).", "rev-vdW-DF2 single point on a slab in our DFT code, with a search for lower electronic states, 3 runs (96 to 101 atoms): 51 to 1,028 s each on 16 vCPUs (AMD EPYC, Intel Xeon).", "r²SCAN+rVV10 single point on a slab in our DFT code, with a search for lower electronic states, 2 runs (96 to 101 atoms): 514 to 1,007 s each on 16 vCPUs (Intel Xeon).", "optB88-vdW single point on a slab in our DFT code, with a search for lower electronic states, 2 runs (96 to 101 atoms): 78 to 115 s each on 16 vCPUs (AMD EPYC).", "RPBE single point on a slab in our DFT code, with a search for lower electronic states, 2 runs (96 to 101 atoms): 72 to 153 s each on 16 vCPUs (AMD EPYC, Intel Xeon).", "searches for saddles and their ends with a learned potential, and not DFT (101 atoms): 18 s on one shared H100.", "rev-vdW-DF2 force constants of an adsorbate by finite differences in our DFT code (101 atoms): 1,509 s on 16 vCPUs (Intel Xeon)."]}